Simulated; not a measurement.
{"material": "amorphous B₄₇N₄₁C₇H₅ at 2.951 g/cm³", "nominal_atomic_percent": {"B": 47.0, "C": 7.0, "H": 5.0, "N": 41.0}, "how_its_cells_were_made": "Learned potentials (NEPs) cooled 6 melts of about 104 atoms (starting temperature 4000 K) at 35 to 140 K/ps, at the stated density. Of several coolings of each, the amorphous one of lowest energy was annealed by the learned potential PET-MAD. The amorphous ones were 4 from NEP89. VASP, in r²SCAN+rVV10 without spin, then relaxed each glass's atoms at 0 K. Springs hindered gas molecules from forming while it was hot. The density is an input. So fast a quench leaves far more dangling bonds than a real film has, and the composition may really crystallise or unmix.", "cell": "Number 2 of 4. One cell's values scatter about the glass's.", "atoms_in_the_cell": {"B": 50, "C": 8, "H": 5, "N": 43}, "structure": {"method": "A learned potential's quench, last relaxed in r²SCAN+rVV10 by our DFT code.", "cubic_cell_side_angstrom": 8.879, "positions_angstrom": {"B": [[8.6, 1.92, 0.42], [7.38, 2.92, 1.52], [5.55, 5.76, 6.66], [3.48, 3.94, 1.24], [4.85, 5.85, 0.14], [5.18, 0.45, 4.17], [0.77, 0.66, 5.86], [8.78, 0.84, 2.37], [7.18, 6.8, 7.93], [4.21, 1.63, 2.27], [4.77, 7.71, 1.92], [7.02, 8.36, 3.6], [4.68, 8.27, 8.45], [3.18, 3.68, 3.58], [3.38, 0.11, 6.33], [7.56, 5.72, 3.92], [1.04, 5.06, 3.46], [5.36, 1.27, 1.06], [0.7, 6.1, 8.16], [8.69, 2.78, 7.01], [7.88, 0.31, 7.49], [7.03, 8.38, 1.17], [0.23, 5.09, 5.73], [7.3, 4.78, 8.37], [4.43, 4.77, 5.16], [6.32, 3.35, 6.31], [5.08, 1.53, 7.49], [4.74, 5.37, 2.84], [2.44, 0.65, 4.08], [1.61, 3.6, 8.63], [3.61, 6.48, 7.03], [5.3, 6.77, 4.23], [2.37, 0.23, 1.78], [4.24, 2.23, 5.33], [1.95, 7.46, 2.6], [3.77, 4.06, 7.63], [6.93, 2.62, 8.67], [8.14, 3.81, 4.69], [7.39, 1.41, 5.37], [1.93, 5.72, 0.93], [8.8, 7.01, 2.22], [6.56, 5.88, 1.81], [1.6, 8.02, 6.9], [0.59, 7.35, 4.65], [1.22, 2.8, 4.7], [2.77, 7.05, 0.41], [0.58, 8.43, 0.38], [1.56, 2.74, 2.19], [2.01, 1.69, 7.96], [2.69, 6.79, 4.79]], "C": [[6.44, 8.04, 5.98], [6.42, 1.66, 2.21], [4.01, 5.13, 6.61], [0.5, 3.57, 5.81], [1.25, 6.07, 2.27], [6.59, 0.21, 4.99], [0.87, 8.62, 1.86], [6.15, 4.73, 5.74]], "H": [[6.39, 2.73, 4.15], [2.45, 1.2, 0.13], [2.27, 3.26, 6.62], [5.18, 3.85, 0.26], [8.31, 4.3, 2.46]], "N": [[8.49, 4.6, 3.4], [5.75, 1.9, 8.67], [1.37, 7.5, 8.4], [4.01, 4.13, 2.52], [8.3, 1.35, 6.52], [8.3, 0.39, 0.0], [2.94, 7.44, 6.19], [7.53, 7.01, 1.31], [5.07, 6.22, 1.56], [8.2, 7.25, 3.66], [7.13, 4.38, 1.03], [2.23, 3.36, 1.08], [2.08, 7.93, 3.97], [7.34, 0.47, 2.43], [4.31, 4.38, 0.09], [1.45, 5.04, 8.59], [4.01, 5.97, 4.19], [2.7, 3.07, 7.54], [1.73, 3.56, 3.49], [3.19, 7.92, 1.62], [5.29, 1.63, 3.22], [5.21, 2.38, 6.39], [4.35, 0.31, 7.46], [2.76, 1.34, 2.63], [7.0, 8.11, 7.22], [8.26, 5.89, 7.8], [1.97, 0.66, 6.87], [6.09, 5.83, 8.11], [3.98, 6.94, 8.38], [0.5, 8.07, 5.92], [5.51, 8.57, 0.83], [6.24, 5.68, 3.3], [7.57, 5.16, 5.3], [5.35, 8.0, 3.35], [5.71, 7.01, 5.7], [0.13, 2.2, 1.88], [3.82, 3.43, 4.78], [0.65, 2.49, 8.27], [1.2, 1.35, 4.6], [1.18, 5.91, 4.85], [3.77, 0.8, 4.99], [7.32, 3.42, 7.51], [7.18, 2.71, 4.8]]}}, "density": {"method": "It's an input.", "g_per_cm3": 2.95}, "pressure": {"method": "The static pressure at that density, in r²SCAN+rVV10 by our DFT code.", "known_error": "It was within 1.5 GPa of VASP's in 19 films. It depends on the quench, and isn't a prediction of a deposited film's stress.", "gpa": 8.3}, "thermal_conductivity": {"method": "Calculated by the harmonic theory of Allen and Feldman, in r²SCAN+rVV10 without spin, by our plane-wave PAW DFT code. That relaxed the cell's atoms again at its volume, to 0.003 eV/Å, and found its force constants by perturbation theory, at 500 eV and the k-point (¼, ¼, ¼). They were interpolated to 4×4×4 wavevectors, with the long-ranged forces of the Born charges. A mode's diffusivity sums its couplings to the others by the heat flux, and we gave that sum's delta function a Gaussian's standard deviation of 2.4 meV, which is four spacings of the lower half of the modes. The modes have Bose–Einstein statistics, and the structure is frozen at every temperature. Anharmonicity, the long free paths of sound waves, any electrons' heat and a film's interfaces are left out.", "known_error": "It failed its check, and can read far too low. For 17 films of silicon nitride, silicon and carbon at room temperature, it gave a median 0.7 of the measured value, and 0.4 to 1.0 for eight in ten. It told them apart no better than one constant does. Hydrogenated silicon came out at a third of the measured value, and a bulk diamond-like carbon at under a tenth. Three carbon films read 0.8 to 1.5 at room temperature, and 0.4 to 0.9 at 100 K.", "cautions": ["Some of these results are doubtful; see the notes after them."], "at_300_k_w_per_m_k": 1.96, "along_x_y_and_z_at_300_k_w_per_m_k": [1.74, 2.03, 2.12], "by_temperature_w_per_m_k": {"100 K": 0.425, "150 K": 0.829, "200 K": 1.25, "250 K": 1.64, "300 K": 1.96, "400 K": 2.45, "500 K": 2.77, "600 K": 2.99}, "notes_on_the_results": {"cautions": ["In this cell, halving or doubling the Gaussian changes the value at 100 K by 26%."]}}, "dielectric_response": {"method": "Perturbation theory in r²SCAN+rVV10 by our DFT code, on a shifted 2×2×2 mesh, with the ions' part from the harmonic modes at Γ. One soft mode can dominate that part in a cell.", "known_error": "These weren't checked against measurements, and defect levels in a quenched cell's gap can inflate them. In 16 cells the electronic constant was a median 7% above that of a method in VASP, and the static one 11%.", "electronic_dielectric_constant": 5.26, "static_dielectric_constant": 10.3, "mean_born_charges_e": {"B": 2.0, "C": -1.08, "H": 0.31, "N": -2.16}}, "notes_on_the_results": {"remarks": ["2 of the 6 melts ended with crystallites or stacked layers, and are left out."]}, "run_times": ["r²SCAN+rVV10 relaxation, perturbation theory with a field and Allen–Feldman sums in our DFT code (106 atoms): 378 s on 16 vCPUs (AMD EPYC)."]}